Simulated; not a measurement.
{"material": "amorphous Ta₆₀Si₄₀ oxide", "family": "amorphous high-κ oxides", "design": {"base": "Ta", "second": "Si", "second_percent": 40, "third": null, "third_percent": 0, "fourth": null, "fourth_percent": 0, "nitrogen": 0}, "nominal_atomic_percent": {"O": 69.7, "Si": 12.12, "Ta": 18.18}, "method": "One cell of this glass, which learned potentials quenched from the melt and DFT then relaxed. One cell's values scatter about the glass's. Springs kept the hot anions from pairing. So fast a quench leaves more disorder than a real glass has, and the composition may really crystallise or unmix. VASP then calculated the cells in r²SCAN+rVV10 at one k-point, without spin. A cell counts as relaxed if no force is over 0.15 eV/Å. A learned potential proposes how the ions follow a strain or a field, and directions in which it slides are pinned. That can leave one cell's modulus a fifth too high. The moduli are Voigt's averages, an upper bound. Neighbours are counted within 1.32 times the cation's usual distance to its three nearest anions, and their means are over the cations. The mean bond length averages each kind of bond's median. The formation energy is from the elements' crystals and molecules, whose runs had their own cutoff and k-meshes, with no correction. The electrons' responses are plain r²SCAN's. The spectrum is of independent electrons on a finer mesh, with the empty bands raised by HSE06's shift. Tauc's line is fitted where α is 30,000 to 200,000 per cm, and no gap is given where it ends well below the cells' lowest transitions. The index is at 633 nm, from ε∞ in a finite field, with that spectrum's dispersion.", "check_against_measurements": {"summary": "Against measurements on dense films and bulk glasses of oxides and oxynitrides, this method's mean error, and its root-mean-square error in a change, were: density 1% low and 5% (45 cases); Young's modulus 18% low and 21% (29 cases); index 1% high and 3% (34 cases); dielectric constant κ 3% low and 37% (76 cases); Tauc gap 13% low and 23% (31 cases, and 1 with no value). Over amorphous materials of all sorts, they were 1% high and 2% for 50 bond lengths, and 1% high and 13% for 53 coordination numbers. No formation energy or thermal conductivity was compared.", "properties": {"density": {"bar": "met", "least_change_taken_as_resolved": "12%"}, "Young's modulus": {"bar": "missed, with an error in a change of 21% (23% among films), against a bar of 11% and 64% for predicting no change", "least_change_taken_as_resolved": "26%"}, "refractive index": {"bar": "missed, with an error in a change of 4.1% among films, against a bar of 3.5% and 19% for predicting no change", "least_change_taken_as_resolved": "7%"}, "dielectric constant κ": {"bar": "missed, with an error in a change of 37% (45% among films), against a bar of 15% and 90% for predicting no change", "least_change_taken_as_resolved": "57%"}, "Tauc gap": {"bar": "missed, with an error in a change of 23%, against a bar of 9% and 39% for predicting no change", "least_change_taken_as_resolved": "26%"}, "mean bond length": {"bar": "missed, with an error in a change of 2.7% among films, against a bar of 2% and 22% for predicting no change", "least_change_taken_as_resolved": "4%"}, "mean coordination number": {"bar": "missed, with an error in a change of 13% (15% among films), against a bar of 10% and 69% for predicting no change", "least_change_taken_as_resolved": "17%"}}}, "atoms_in_the_cell": {"O": 69, "Si": 12, "Ta": 18}, "density_g_per_cm3": 5.367, "youngs_modulus_gpa": 85.559, "mean_coordination": 4.833, "mean_bond_length_angstrom": 1.831, "formation_energy_ev_per_atom": -2.985, "bulk_modulus_gpa": 61.412, "shear_modulus_gpa": 33.743, "failures": [], "structure_from_the_learned_potential": {"cubic_cell_side_angstrom": 11.383, "positions_angstrom": {"O": [[11.276, 8.694, 4.981], [11.064, 3.791, 8.54], [3.636, 10.664, 0.973], [7.505, 3.58, 2.925], [3.647, 1.116, 5.74], [2.585, 3.041, 10.874], [6.357, 11.206, 0.174], [10.222, 10.473, 2.981], [1.64, 5.27, 7.521], [0.988, 8.921, 10.519], [0.307, 6.048, 0.765], [9.092, 1.475, 3.569], [3.49, 2.949, 8.081], [4.421, 3.753, 3.025], [5.791, 4.217, 8.292], [7.455, 6.551, 2.493], [2.614, 11.121, 3.377], [5.019, 2.866, 0.63], [2.92, 7.916, 0.81], [9.198, 6.848, 0.271], [10.296, 1.291, 1.313], [2.302, 6.641, 5.298], [1.537, 4.162, 2.103], [6.424, 5.418, 4.65], [10.244, 4.028, 1.914], [3.877, 8.917, 9.783], [5.429, 7.367, 1.073], [7.199, 8.647, 11.089], [8.758, 10.439, 0.636], [7.805, 10.661, 4.133], [1.556, 8.166, 3.218], [10.884, 8.644, 1.318], [5.946, 1.238, 7.2], [10.779, 0.043, 7.804], [9.5, 8.963, 6.979], [7.82, 10.695, 9.447], [10.073, 11.245, 5.412], [7.892, 6.241, 8.61], [5.708, 7.556, 8.301], [9.148, 7.875, 3.734], [3.056, 7.543, 7.679], [7.032, 1.867, 9.504], [10.634, 6.119, 7.371], [4.281, 6.236, 9.709], [5.097, 3.178, 5.906], [7.799, 2.217, 0.692], [10.746, 10.958, 10.501], [2.358, 11.159, 9.954], [1.544, 10.692, 5.965], [1.193, 10.877, 1.161], [6.169, 1.781, 4.409], [2.737, 1.718, 1.785], [1.095, 1.409, 8.74], [11.184, 6.109, 3.214], [8.397, 6.666, 6.017], [3.529, 8.902, 4.884], [6.573, 8.569, 4.97], [0.667, 9.306, 7.967], [6.748, 5.566, 10.954], [0.044, 2.414, 6.056], [7.436, 10.589, 6.729], [4.037, 5.301, 6.759], [4.537, 1.205, 10.015], [8.915, 1.762, 7.53], [3.672, 5.369, 0.982], [5.339, 10.929, 5.274], [9.908, 7.922, 9.422], [3.83, 6.927, 3.119], [0.376, 6.125, 9.707]], "Si": [[7.539, 10.216, 10.986], [5.269, 1.357, 5.716], [3.98, 6.869, 1.496], [6.802, 10.16, 5.3], [2.79, 7.659, 4.125], [4.556, 3.874, 7.274], [4.166, 7.624, 8.85], [2.71, 6.219, 6.793], [2.542, 0.148, 1.813], [9.282, 11.312, 4.029], [0.263, 5.289, 8.35], [0.172, 5.037, 2.007]], "Ta": [[10.556, 10.853, 1.072], [3.28, 3.557, 1.386], [7.535, 0.633, 8.054], [5.979, 3.687, 4.006], [0.613, 10.743, 9.172], [8.998, 2.616, 2.069], [6.154, 1.651, 11.129], [10.865, 2.086, 7.644], [10.934, 7.364, 10.967], [6.138, 5.835, 9.178], [10.991, 8.0, 3.186], [9.234, 7.261, 7.732], [7.314, 6.998, 0.694], [2.894, 1.86, 9.524], [3.127, 10.763, 5.092], [2.721, 9.459, 11.161], [11.052, 9.905, 6.366], [7.551, 7.047, 4.424]]}}, "structure_relaxed_by_dft": {"cubic_cell_side_angstrom": 11.328, "positions_angstrom": {"O": [[11.199, 8.641, 4.944], [11.06, 3.743, 8.493], [3.658, 10.608, 1.042], [7.485, 3.58, 2.914], [3.611, 1.126, 5.727], [2.555, 3.022, 10.815], [6.305, 11.106, 0.146], [10.176, 10.421, 2.971], [1.674, 5.286, 7.514], [0.975, 8.905, 10.464], [0.345, 6.088, 0.842], [9.021, 1.471, 3.557], [3.445, 2.981, 8.015], [4.375, 3.744, 3.007], [5.773, 4.181, 8.262], [7.363, 6.465, 2.5], [2.496, 11.065, 3.409], [4.992, 2.826, 0.627], [2.88, 7.873, 0.782], [9.172, 6.8, 0.302], [10.289, 1.287, 1.329], [2.285, 6.625, 5.26], [1.541, 4.146, 2.125], [6.362, 5.384, 4.683], [10.2, 4.035, 1.881], [3.878, 8.935, 9.742], [5.398, 7.368, 1.021], [7.191, 8.561, 10.988], [8.713, 10.379, 0.628], [7.745, 10.584, 4.08], [1.546, 8.141, 3.173], [10.823, 8.632, 1.299], [5.915, 1.235, 7.185], [10.669, 0.026, 7.777], [9.406, 8.913, 6.947], [7.813, 10.629, 9.379], [9.993, 11.2, 5.401], [7.858, 6.187, 8.603], [5.722, 7.548, 8.284], [9.076, 7.82, 3.676], [3.075, 7.572, 7.62], [7.039, 1.871, 9.463], [10.601, 6.085, 7.357], [4.243, 6.236, 9.652], [5.073, 3.165, 5.872], [7.767, 2.162, 0.696], [10.695, 10.971, 10.447], [2.351, 11.142, 9.923], [1.515, 10.635, 6.011], [1.222, 10.782, 1.124], [6.135, 1.761, 4.378], [2.707, 1.705, 1.795], [1.127, 1.35, 8.589], [11.135, 6.05, 3.286], [8.392, 6.583, 5.981], [3.53, 8.869, 4.84], [6.52, 8.505, 4.981], [0.623, 9.224, 7.937], [6.716, 5.474, 10.94], [0.066, 2.406, 5.949], [7.408, 10.547, 6.677], [4.059, 5.325, 6.711], [4.534, 1.21, 9.916], [8.873, 1.809, 7.44], [3.665, 5.339, 0.933], [5.291, 10.874, 5.252], [9.869, 7.885, 9.391], [3.814, 6.891, 3.077], [0.378, 6.062, 9.708]], "Si": [[7.507, 10.137, 10.905], [5.238, 1.353, 5.699], [3.959, 6.838, 1.452], [6.751, 10.101, 5.266], [2.781, 7.634, 4.083], [4.54, 3.883, 7.23], [4.177, 7.644, 8.808], [2.724, 6.234, 6.755], [2.526, 0.137, 1.848], [9.218, 11.253, 4.007], [0.291, 5.256, 8.327], [0.181, 5.025, 2.043]], "Ta": [[10.511, 10.789, 1.061], [3.258, 3.535, 1.376], [7.528, 0.642, 8.002], [5.946, 3.668, 3.98], [0.608, 10.694, 9.12], [8.969, 2.603, 2.049], [6.124, 1.614, 11.063], [10.829, 2.073, 7.539], [10.902, 7.347, 10.926], [6.098, 5.793, 9.171], [10.928, 7.942, 3.161], [9.177, 7.203, 7.706], [7.282, 6.932, 0.701], [2.877, 1.859, 9.447], [3.088, 10.713, 5.103], [2.711, 9.456, 11.139], [10.965, 9.843, 6.346], [7.494, 6.985, 4.421]]}}, "run_times": ["melt and quench on the learned potential PET-MAD-S 1.6 (with VASP's single points, to correct its pressure), 6 runs (99 atoms): 3,729 to 8,438 s each on 4 vCPUs (AMD EPYC, Intel Xeon).", "r²SCAN+rVV10 relaxation in VASP, 6 runs (99 atoms): 562 to 2,237 s each on 16 vCPUs (AMD EPYC, Intel Xeon).", "r²SCAN response to a field in VASP, 4 runs (99 atoms): 1,339 to 2,831 s each on 16 vCPUs (AMD EPYC, Intel Xeon).", "r²SCAN+rVV10 force constants in VASP, 4 runs (99 atoms): 533 to 773 s each on 16 vCPUs (AMD EPYC, Intel Xeon).", "r²SCAN+rVV10 elastic constants in VASP, 6 runs (99 atoms): 892 to 1,198 s each on 16 vCPUs (AMD EPYC, Intel Xeon).", "HSE06 levels in VASP, 4 runs (99 atoms): 165 to 255 s each on 16 vCPUs (AMD EPYC).", "r²SCAN optical spectrum in VASP, 4 runs (99 atoms): 535 to 929 s each on 16 vCPUs (AMD EPYC, Intel Xeon).", "r²SCAN response to a field in VASP (again, by damped steps, as the Born charges had missed their sum rule), 3 runs (99 atoms): 1,519 to 4,084 s each on 16 vCPUs (AMD EPYC, Intel Xeon)."]}